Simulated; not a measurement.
{"formula": "Y6GeSe3S2", "space_group": "C2/m", "property": "Bader charges", "method": {"name": "r²SCAN, with Bader's analysis of the density", "program": "our DFT code", "known_error": "In our tests on over 100 crystals, our DFT code's and VASP's mean charges of an element differed by 0.01 e in the median, and by about 0.3 e at most, in perchlorates, where our DFT code's match a calculation with all the electrons."}, "notes": ["A Bader charge is not an oxidation state: in a salt it's usually smaller, and in an alloy it also counts how the atoms share the space.", "Our own script averages the atoms' charges, and gives any maximum of the density on a bond between two like atoms of a non-metal or metalloid to those atoms.", "Electrons between the atoms, as in an electride, count as an atom's unless the density has a maximum there."], "structure": {"cell": {"a": 6.965, "b": 12.052, "c": 7.066, "beta": 109.13}, "sites": [["Y", "4i", 0.2563, 0, 0.7682], ["Y", "8j", 0.2438, 0.1669, 0.2315], ["Ge", "2a", 0, 0, 0], ["Se", "2d", 0, 0.5, 0.5], ["Se", "4h", 0, 0.167, 0.5], ["S", "4g", 0, 0.3334, 0]], "relaxed_in": "r²SCAN", "starting_structure": "a calculated one from the Alexandria database"}, "values": {"mean_charges_e": {"Y": 1.73, "Ge": -2.26, "Se": -1.56, "S": -1.72}, "mean_basin_volumes_Å3": {"Y": 15.9, "Ge": 33.2, "Se": 32.0, "S": 27.9}}, "ground_state": {"method": "r²SCAN", "program": "our DFT code", "energy_above_hull_meV_per_atom": 2, "magnetic_order": "none"}, "run_times": {"this_property": ["Our DFT code, r²SCAN single point with Bader charges (12 atoms, 288 k-points): 20 s on 16 vCPUs (AMD EPYC)."]}}